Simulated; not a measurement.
{"formula": "Zn2SnF6", "space_group": "P-31m", "property": "Seebeck coefficient against doping and temperature", "of": {"carriers": "holes"}, "method": {"name": "Boltzmann equation at a constant relaxation time, on r²SCAN's bands with spin–orbit coupling", "program": "The DFT code and BoltzTraP2 26.3.1", "known_error": "In our only tests with gaps over 1 eV in r²SCAN, on three oxides and TiCoSb, whose gaps reach 2.2 eV, it fell short of all 14 measured coefficients, typically by a third."}, "notes": ["BoltzTraP2 interpolated the bands from 98 k-points that symmetry leaves distinct, and misses further points near the edges by about 1 meV.", "Each mass is that of one parabolic band with as many holes and the same conductivity or Seebeck coefficient.", "The values without an axis are for grains of all orientations side by side.", "While one sign of carrier conducts, the coefficient depends on how the relaxation time changes with energy, and not on its length. The second set of values has scattering in proportion to the density of states, which in doped crystals missed measurements by more, nearly always falling short, and sometimes had the wrong sign.", "Doping only moves the Fermi level in the static crystal's bands, which is crude at 10²¹ per cm³. Phonon drag and polarons are left out, and whether the crystal can be so doped or so heated isn't calculated.", "The remaining notes are on the crystal's structure and ground state.", "The gap of a halide in r²SCAN is typically 25 to 35% too narrow, by our tests."], "caution": "Some of these results are doubtful; see the notes after them.", "structure": {"cell": {"a": 5.332, "c": 5.109}, "sites": [["Zn", "2c", "1/3", "2/3", 0], ["Sn", "1b", 0, 0, 0.5], ["F", "6k", 0.3628, 0, 0.2165]], "relaxed_in": "r²SCAN", "starting_structure": "a calculated one from the Alexandria database"}, "values": {"net_doping_per_cm3": [1e+18, 1e+19, 1e+20, 1e+21], "seebeck_coefficient_microvolt_per_K": {"300 K": [570, 373, 186, 61], "600 K": [669, 472, 278, 118], "900 K": [731, 533, 337, 160]}, "seebeck_coefficient_with_scattering_by_density_of_states_microvolt_per_K": {"300 K": [512, 316, 136, 18], "600 K": [602, 404, 212, 51], "900 K": [659, 461, 265, 92]}, "seebeck_coefficient_by_axis_microvolt_per_K": {"a": {"300 K": [570, 373, 187, 61], "600 K": [670, 472, 278, 118], "900 K": [731, 532, 337, 159]}, "c": {"300 K": [569, 372, 186, 61], "600 K": [669, 471, 278, 119], "900 K": [732, 533, 338, 161]}}, "conductivity_over_relaxation_time_1e18_per_ohm_m_s": {"300 K": [0.024, 0.24, 2.3, 19], "600 K": [0.021, 0.21, 2.0, 17], "900 K": [0.018, 0.18, 1.8, 15]}, "conductivity_over_relaxation_time_by_axis_1e18_per_ohm_m_s": {"a": {"300 K": [0.022, 0.22, 2.2, 18], "600 K": [0.02, 0.2, 1.9, 16], "900 K": [0.017, 0.17, 1.6, 14]}, "c": {"300 K": [0.027, 0.27, 2.6, 21], "600 K": [0.023, 0.23, 2.3, 19], "900 K": [0.02, 0.2, 2.0, 17]}}, "fermi_level_below_the_valence_band_top_eV": {"300 K": [-0.11, -0.05, 0.03, 0.17], "600 K": [-0.27, -0.15, -0.03, 0.15], "900 K": [-0.47, -0.29, -0.11, 0.11]}, "conductivity_mass_in_electron_masses": {"300 K": [1.2, 1.2, 1.2, 1.5], "600 K": [1.4, 1.4, 1.4, 1.6], "900 K": [1.6, 1.6, 1.6, 1.8]}, "seebeck_mass_in_electron_masses": {"300 K": [1.8, 1.8, 1.8, 2.1], "600 K": [2.0, 2.0, 2.0, 2.2], "900 K": [2.1, 2.1, 2.1, 2.2]}, "highest_power_factor_over_relaxation_time_1e10_W_per_m_K2_s": {"300 K": 8.6, "600 K": 24, "900 K": 39}, "doping_at_that_power_factor_per_cm3": {"300 K": 2e+20, "600 K": 8e+20, "900 K": 1e+21}, "seebeck_coefficient_at_that_power_factor_microvolt_per_K": {"300 K": 129, "600 K": 131, "900 K": 160}, "gap_of_these_bands_eV": 3.5}, "ground_state": {"method": "r²SCAN", "program": "dft", "energy_above_hull_meV_per_atom": 48, "magnetic_order": "none"}, "notes_on_the_results": {"notes": ["The bands have a gap of 3.50 eV, against a gap of 3.52 eV without spin–orbit coupling.", "Within 0.3 eV of their top, the valence bands have maxima at a point near k = (0.67, −0.33, 0.22) (2 valleys). Here k is in the reciprocal axes of the conventional cell. Valleys with a barrier of under 15 meV between them count as one.", "The highest power factor is sought among the dopings of 10¹⁷ to 10²¹ per cm³ that give the coefficient the carriers' own sign, and leave the Fermi level within 0.5 eV of the gap. At 900 K it is still rising at one of those limits."]}, "run_times": {"this_property": ["r²SCAN+SOC single point with band energies, 2 runs (9 atoms, 81 k-points): 9 s (bands at 52 k-points) and 13 s (bands at 86 k-points) on 16 vCPUs (Intel Xeon).", "BoltzTraP2, band interpolation and Boltzmann transport (9 atoms, 3 bands, 98 irreducible k-points): 3 s on 4 vCPUs (AMD EPYC).", "BoltzTraP2, band interpolation and search for valleys (9 atoms, 3 bands, 98 irreducible k-points): 2 s on 4 vCPUs (AMD EPYC).", "Together these used 6.2 vCPU-minutes."]}}